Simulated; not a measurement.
{"formula": "SrCuNi2F8", "space_group": "Cmmm", "property": "band gap", "method": {"name": "HSE06, without phonons or spin–orbit coupling", "program": "dft", "known_error": "In our tests on 44 magnetic insulators of 3d metals, HSE06 missed the measured gap, mostly an edge of absorption, by 0.7 eV on average, and was usually too wide."}, "notes": ["Whether the gap is direct is judged in the zone of the magnetic cell, which is twice as large as the crystal's primitive cell and folds its bands.", "Excitations within a partly filled d shell can absorb light far below this gap.", "The remaining notes are on the crystal's structure and ground state.", "r²SCAN+U can choose the wrong magnetic order, or give one to a crystal that really has none."], "values": {"band_gap_eV": 4.54, "gap_type": "direct", "least_direct_gap_eV": 4.54, "sizes_of_the_largest_moments_within_atomic_spheres_μB": {"Ni": 1.76, "Cu": 0.83}}, "structure": {"cell": {"a": 6.753, "b": 7.203, "c": 6.486}, "sites": [["Sr", "2a", 0, 0, 0], ["Cu", "2d", 0, 0, 0.5], ["Ni", "4l", 0, 0.5, 0.2667], ["F", "4i", 0, 0.3326, 0], ["F", "4j", 0, 0.3169, 0.5], ["F", "8o", 0.2044, 0, 0.2913]], "relaxed_in": "r²SCAN+U (U = 2.4 eV on Ni)", "starting_structure": "a calculated one from the Alexandria database"}, "ground_state": {"method": "r²SCAN+U", "program": "dft", "energy_above_hull_meV_per_atom": 98, "band_gap_eV": 1.32, "magnetic_order": "antiferromagnetic"}, "run_times": {"this_property": ["HSE06 single point with band energies (24 atoms, 3×3×3 k-mesh, bands at 6 k-points, spin-polarised): 2.6 min on 16 vCPUs (Intel Xeon)."]}}